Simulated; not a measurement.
{"formula": "Rb2PtI6", "space_group": "Fm-3m", "property": "Seebeck coefficient against doping and temperature", "of": {"carriers": "electrons"}, "method": {"name": "Boltzmann equation at a constant relaxation time, on r²SCAN's bands with spin–orbit coupling and without rVV10", "program": "The DFT code and BoltzTraP2 26.3.1", "known_error": "In our tests on 18 doped crystals with gaps under 1 eV in r²SCAN, it missed 76 measured coefficients by 24 μV/K in the median, and nine in ten by under 100."}, "notes": ["BoltzTraP2 interpolated the bands from 61 k-points that symmetry leaves distinct, and misses further points near the edges by about 1 meV.", "The undoped values hang on the gap, and the coefficient above all on the assumption that electrons and holes have the same relaxation time. At 300 K they hold only for a perfect crystal, since a real one's defects can outnumber so few carriers.", "Each mass is that of one parabolic band with as many electrons and the same conductivity or Seebeck coefficient. Those are of the electrons alone, and count the undoped crystal's own among them.", "While one sign of carrier conducts, the coefficient depends on how the relaxation time changes with energy, and not on its length. The second set of values has scattering in proportion to the density of states, which in doped crystals missed measurements by more, nearly always falling short, and sometimes had the wrong sign.", "The highest power factor is sought among the dopings of 10¹⁷ to 10²¹ per cm³ that give the coefficient the carriers' own sign, and leave the Fermi level within 0.5 eV of the gap.", "Doping only moves the Fermi level in the static crystal's bands, which is crude at 10²¹ per cm³. Phonon drag and polarons are left out, and whether the crystal can be so doped or so heated isn't calculated."], "caution": "Some of these results are doubtful; see the notes after them.", "values": {"net_doping_per_cm3": [1e+18, 1e+19, 1e+20, 1e+21], "seebeck_coefficient_microvolt_per_K": {"300 K": [-455, -261, -99, -23], "600 K": [-279, -334, -167, -44], "900 K": [-173, -221, -208, -62]}, "seebeck_coefficient_with_scattering_by_density_of_states_microvolt_per_K": {"300 K": [-402, -211, -62, 6], "600 K": [-362, -289, -116, -4], "900 K": [-262, -256, -154, -17]}, "conductivity_over_relaxation_time_1e18_per_ohm_m_s": {"300 K": [0.075, 0.74, 7.0, 46], "600 K": [0.22, 0.72, 6.5, 44], "900 K": [1.3, 1.5, 6.1, 41]}, "undoped_seebeck_coefficient_microvolt_per_K": {"300 K": -359, "600 K": -214, "900 K": -166}, "undoped_seebeck_coefficient_with_scattering_by_density_of_states_microvolt_per_K": {"300 K": -612, "600 K": -357, "900 K": -262}, "undoped_conductivity_over_relaxation_time_1e18_per_ohm_m_s": {"300 K": 0.0014, "600 K": 0.19, "900 K": 1.2}, "undoped_carriers_of_each_sign_per_cm3": {"300 K": 1.4e+16, "600 K": 2.1e+18, "900 K": 1.5e+19}, "fermi_level_above_the_conduction_band_bottom_eV": {"300 K": [-0.07, -0.01, 0.09, 0.38], "600 K": [-0.15, -0.08, 0.07, 0.37], "900 K": [-0.14, -0.11, 0.03, 0.35]}, "conductivity_mass_in_electron_masses": {"300 K": [0.38, 0.38, 0.4, 0.61], "600 K": [0.41, 0.41, 0.43, 0.64], "900 K": [0.46, 0.46, 0.48, 0.69]}, "seebeck_mass_in_electron_masses": {"300 K": [0.74, 0.75, 0.76, 0.76], "600 K": [0.76, 0.76, 0.77, 0.73], "900 K": [0.77, 0.77, 0.78, 0.7]}, "highest_power_factor_over_relaxation_time_1e10_W_per_m_K2_s": {"300 K": 7.1, "600 K": 19, "900 K": 29}, "doping_at_that_power_factor_per_cm3": {"300 K": 5e+19, "600 K": 1e+20, "900 K": 2e+20}, "seebeck_coefficient_at_that_power_factor_microvolt_per_K": {"300 K": -135, "600 K": -144, "900 K": -153}, "gap_of_these_bands_eV": 0.4}, "structure": {"cell": {"a": 11.178}, "sites": [["Rb", "8c", 0.25, 0.25, 0.25], ["Pt", "4a", 0, 0, 0], ["I", "24e", 0.2403, 0, 0]], "relaxed_in": "r²SCAN+rVV10", "starting_structure": "a measured one from the Crystallography Open Database"}, "ground_state": {"method": "r²SCAN+rVV10", "program": "dft", "energy_above_hull_meV_per_atom": 0, "magnetic_order": "none"}, "notes_on_the_results": {"notes": ["The undoped crystal's own electrons and holes change the coefficient by 10 μV/K or more up to 10¹⁹ per cm³ at 600 K and up to 10¹⁹ at 900 K, and the second set's often at heavier doping and lower temperature too. Those values hang on the gap, and on giving electrons and holes the same relaxation time. r²SCAN usually makes a gap too narrow. HSE06 gives these bands a gap of 0.91 eV.", "The bands have a gap of 0.40 eV, against a gap of 0.47 eV without spin–orbit coupling.", "Within 0.3 eV of their bottom, the conduction bands have minima at X (3 valleys). Valleys with a barrier of under 15 meV between them count as one.", "The remaining notes are on the crystal's structure and ground state.", "An estimate puts this formula's other structure higher. It rests on a stored DFT result in the DFT code's r²SCAN, shifted by a fit to the scale of the DFT code's r²SCAN+rVV10. Only the shift depends on a structure that a learned potential relaxed.", "In r²SCAN+rVV10, a gap as narrow as this crystal's is often half the real one, or less."]}, "run_times": {"this_property": ["r²SCAN single point, 2 runs (9 atoms): 5 s (3×3×3 k-mesh) and 8 s (5×5×5 k-mesh) on 4 vCPUs (AMD EPYC).", "r²SCAN single point with band energies, 3 runs (9 atoms, 4×4×4 k-mesh): from 10 s (bands at 11 k-points) to 14 s (bands at 12 k-points) on 4 vCPUs (AMD EPYC), summing to 37 s.", "r²SCAN+SOC single point with band energies, 3 runs (9 atoms, 4×4×4 k-mesh): from 6 s (bands at 10 k-points) to 20 s (bands at 57 k-points) on 16 vCPUs, summing to 34 s.", "BoltzTraP2, band interpolation and Boltzmann transport (9 atoms, 9 bands, 61 irreducible k-points): 4 s on 4 vCPUs (AMD EPYC).", "BoltzTraP2, band interpolation and search for valleys (9 atoms, 9 bands, 61 irreducible k-points): 2 s on 4 vCPUs (AMD EPYC).", "Together these used 13 vCPU-minutes."]}}